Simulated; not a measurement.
{"formula": "Rb4Dy3NpS8", "space_group": "R-3m", "property": "band gap", "method": {"name": "HSE06, without phonons or spin–orbit coupling", "program": "our DFT code", "known_error": "We have no test on such magnets, and in our tests on four magnetic dioxides of actinides HSE06 missed the measured gap by 0.3 eV on average."}, "notes": ["Whether the gap is direct is left open, since the calculated cell is nearly 4 copies of a smaller one, whose bands it folds together.", "Real 4f levels can lie within the gap, and absorb light below it.", "Spin–orbit coupling, which is left out, splits a partly filled f shell, and may change this gap markedly.", "The remaining notes are on the crystal's structure and ground state.", "Dy is calculated as trivalent, with its 4f electrons held in the core, so their moment and levels are left out. Its PAW file is pslibrary's, regenerated with an added f projector that was set by agreement with VASP.", "A partly filled 5f shell has several states in r²SCAN, and a calculation can end in one that is up to 0.1 eV per atom above the lowest, with another gap and another ranking of the magnetic orders.", "The ground state's moments on neptunium are the spins alone, without the orbital moments that spin–orbit coupling brings. The real moments on neptunium, and their order, may be quite different, or they may vanish.", "r²SCAN puts the filled 5f levels of neptunium too high and the empty ones too low, so the real gap may be much wider than r²SCAN's.", "The ground state's values with spin–orbit coupling are our DFT code's without it, plus the changes that VASP finds in r²SCAN, since our DFT code can't add it with our PAW files that hold 4f electrons in the core.", "r²SCAN+rVV10 can choose the wrong magnetic order, or give one to a crystal that really has none."], "caution": "The crystal's structure or ground state is in some doubt; see the notes after the results.", "values": {"band_gap_eV": 1.83, "gap_type": null, "least_direct_gap_eV": null, "band_gap_with_spin_orbit_eV": null}, "structure": {"cell": {"a": 8.141, "c": 22.814}, "sites": [["Rb", "3a", 0, 0, 0], ["Rb", "9e", 0.5, 0, 0], ["Dy", "9d", 0.5, 0, 0.5], ["Np", "3b", 0, 0, 0.5], ["S", "6c", 0, 0, 0.2311], ["S", "18h", 0.1635, 0.8365, 0.1018]], "relaxed_in": "r²SCAN+rVV10", "starting_structure": "a calculated one from the Alexandria database"}, "ground_state": {"method": "r²SCAN+rVV10", "program": "our DFT code", "energy_above_hull_meV_per_atom": 2, "band_gap_eV": 0.89, "band_gap_with_spin_orbit_eV": 0.75, "magnetic_order_without_4f_moments": "ferromagnetic", "kind_of_order_is_decided_in_this_method": false}, "notes_on_the_results": {"notes": ["HSE06 with spin–orbit coupling isn't set up here for magnets. The change that the coupling makes in VASP's r²SCAN would leave a gap of 1.69 eV, but what it does to this partly filled shell there needn't hold in HSE06.", "The remaining notes are on the crystal's structure and ground state.", "The magnetic order is undecided, since the lowest states are too close to rank with confidence.", "The gap depends on the order: in r²SCAN+rVV10 and on the same k-points, another state, with opposed spins and no net moment, has a gap that is 0.09 eV wider.", "The ground state's band edges weren't searched for again with spin–orbit coupling, so its gap with that may be too wide."]}, "run_times": {"this_property": ["Our DFT code, HSE06 single point with band energies, 2 runs (16 atoms, 16 k-points, bands at 2 k-points, spin-polarised): 2.3 to 7.3 min each on 16 vCPUs (Intel Xeon).", "Our DFT code, PBEsol+U single point, 3 runs (16 atoms, 9 k-points, spin-polarised): 7 to 41 s each on 4 vCPUs (AMD EPYC), summing to 59 s.", "Our DFT code, PBEsol+U search for the lowest filling of the orbitals (16 atoms, 9 k-points, spin-polarised, light settings): 10 s on 4 vCPUs (AMD EPYC).", "Together these used 2.6 vCPU-hours."]}}